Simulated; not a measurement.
{"formula": "Sr2Pd3CuAl4", "space_group": "P-4m2", "property": "electric field gradients and quadrupole couplings", "method": {"name": "r²SCAN", "program": "our DFT code", "known_error": "In our tests on 74 crystals, 83 quadrupole couplings of various elements lay typically 10% from the measured ones, and within 25% four times in five, though small ones can be far off."}, "notes": ["The gradients are for atoms at rest. Vzz is the tensor's principal value of largest size. A coupling is the size of eQVzz/h, for the isotope's tabulated quadrupole moment Q (Stone, IAEA, INDC(NDS)-0833, 2021). A site's number counts its element's sites in the structure's order."], "caution": "Some of these results are doubtful; see the notes after them.", "values": {"sites": {"Sr": {"Vzz_1e21_V_per_m2": 1.84, "asymmetry": 0.07, "isotope": "87Sr", "quadrupole_coupling_size_MHz": 13.6, "highest_NQR_line_MHz": 2.26}, "Pd1": {"Vzz_1e21_V_per_m2": 9.23, "asymmetry": 0.0, "isotope": "105Pd", "quadrupole_coupling_size_MHz": 147, "highest_NQR_line_MHz": 44.2}, "Pd2": {"Vzz_1e21_V_per_m2": -1.43, "asymmetry": 0.06, "isotope": "105Pd", "quadrupole_coupling_size_MHz": 22.8, "highest_NQR_line_MHz": 6.82}, "Cu": {"Vzz_1e21_V_per_m2": 3.7, "asymmetry": 0.0, "Vzz_axis": "along c", "isotope": "63Cu", "quadrupole_coupling_size_MHz": 19.7, "highest_NQR_line_MHz": 9.83}, "Al1": {"Vzz_1e21_V_per_m2": 0.27, "asymmetry": 0.0, "isotope": "27Al", "quadrupole_coupling_size_MHz": 0.969, "highest_NQR_line_MHz": 0.291}, "Al2": {"Vzz_1e21_V_per_m2": 0.14, "asymmetry": 0.0, "isotope": "27Al", "quadrupole_coupling_size_MHz": 0.487, "highest_NQR_line_MHz": 0.146}, "Al3": {"Vzz_1e21_V_per_m2": 0.44, "asymmetry": 0.24, "isotope": "27Al", "quadrupole_coupling_size_MHz": 1.58, "highest_NQR_line_MHz": 0.468}}}, "structure": {"cell": {"a": 4.437, "c": 10.104}, "sites": [["Sr", "2g", 0, 0.5, 0.2425], ["Pd", "1a", 0, 0, 0], ["Pd", "2g", 0, 0.5, 0.6291], ["Cu", "1b", 0.5, 0.5, 0], ["Al", "1c", 0.5, 0.5, 0.5], ["Al", "1d", 0, 0, 0.5], ["Al", "2g", 0, 0.5, 0.8854]], "relaxed_in": "r²SCAN", "starting_structure": "a calculated one from the Alexandria database"}, "ground_state": {"method": "r²SCAN", "program": "our DFT code", "energy_above_hull_meV_per_atom": 42, "magnetic_order": "none"}, "notes_on_the_results": {"notes": ["By Löwdin's projections, Cu's d orbitals hold 9.73 electrons, and dxy + dx²−y² − (dxz + dyz)/2 − dz² is −0.02, with z along the axis of Vzz. These counts move charge from anions to cations, so they compare only between sites with like neighbours, and to about 0.03 electron. A positive imbalance makes Vzz more positive, but uneven p orbitals, which aren't counted, often outweigh it.", "The gradient at Pd1 and Pd2 is what is left of large parts that cancel. In our repeats of gradients over 0.3 × 10²¹ V/m² that passed our other checks, our DFT code's and VASP's sizes differed by over a quarter at 3 of 36 sites of Pd and 12 of 55 of Pt.", "At Sr, Pd1, Pd2, Al1, Al2 and Al3, a coarser mesh of k-points may change the gradient by up to a quarter, or by 0.04 × 10²¹ V/m² where it is small."]}, "run_times": {"this_property": ["Our DFT code, r²SCAN single point with electric field gradients, 2 runs (10 atoms): 13 s (968 k-points) and 22 s (1,960 k-points) on 16 vCPUs (AMD EPYC).", "Our DFT code, r²SCAN single point (10 atoms, 432 k-points): 40 s on 4 vCPUs (AMD EPYC).", "Together these used 12 vCPU-minutes."]}}